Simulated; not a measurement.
{"formula": "Ag2CrTi2S6", "space_group": "C2/m", "property": "lattice thermal conductivity", "of": {"temperature_K": 600}, "method": {"name": "the phonons' Boltzmann equation by relaxation times, with three-phonon and isotope scattering but none by spins, and wave-like tunnelling between branches, on forces from r²SCAN", "program": "The DFT code and phono3py 4.13, with our own scripts for the force constants", "known_error": "In our tests near 300 K, some in PBEsol, crystals that were too anharmonic for this method or had imaginary modes came out at 0.3 to 4 times the measured value."}, "notes": ["The crystal is taken as perfectly ordered, and any mixing of its elements on one kind of site, as in a solid solution, would usually lower the conductivity, and greatly if their masses differ widely.", "The forces are those of the antiferromagnetic state that was calculated, at 0 K. Heat that the spins carry is left out, and so is their scattering of phonons. That scattering would lower the lattice's part, above all where the spins are disordered. In our test at 300 K, MnF₂, MnO and MnTe, and NiO and Fe₂O₃ with a U, came out at 0.7 to 1.4 times their measured conductivities, but Cr₂O₃ at 3.4 times.", "Wavevectors q are in the reciprocal axes of the conventional cell. After ≡ comes the shortest equivalent one.", "The remaining notes are on the crystal's structure and ground state.", "r²SCAN can choose the wrong magnetic order, or give one to a crystal that really has none."], "caution": "Some of these results are doubtful; see the notes after them.", "values": {"conductivity_W_per_m_K": null}, "structure": {"cell": {"a": 5.996, "b": 10.659, "c": 8.139, "beta": 125.48}, "sites": [["Ag", "4g", 0, 0.1456, 0], ["Cr", "2c", 0, 0, 0.5], ["Ti", "4h", 0, 0.3506, 0.5], ["S", "4i", 0.498, 0, 0.72], ["S", "8j", 0.0005, 0.1652, 0.3007]], "relaxed_in": "r²SCAN", "starting_structure": "a calculated one from the Alexandria database"}, "ground_state": {"method": "r²SCAN", "program": "dft", "energy_above_hull_meV_per_atom": 39, "magnetic_order": "antiferromagnetic"}, "notes_on_the_results": {"notes": ["The conductivity isn't settled, since the fitted force constants give imaginary phonons, among them one of 22i cm⁻¹ at q = (1, 0, 1/2) ≡ (0, 1, 1/2) (in the Brillouin zone of C2/m), with 100% of its kinetic energy on Ag, so the crystal may be unstable at 0 K in this method, though the error from the fit or the k-points can be as large in a soft mode.", "With the imaginary modes simply left out, phono3py gives 0.64 W/(m K) at 600 K, as a mean over directions, with principal values from 0.41 to 0.81. That is by relaxation times and tunnelling, and without four-phonon scattering. It may be far off, and counts as no value. In our test in DFT, five real crystals with modes of up to 110i cm⁻¹ came out at 0.3 to 1.9 times their measured conductivities.", "Its harmonic spectrum, by frozen waves, leaves it unsettled whether any mode is imaginary. The lowest came out at 24i cm⁻¹ at the zone-boundary point q = (1, 0, 0) ≡ (0, 1, 0).", "The remaining notes are on the crystal's structure and ground state.", "The crystal's relaxation moved far from the starting structure.", "Calculated moments can open a gap as narrow as this crystal's in one that is really a metal, as r²SCAN's do in TaSe₂, though a real gap may also be wider."]}, "run_times": {"this_property": ["Drawing of randomly displaced supercells: 2 s on 4 vCPUs (AMD EPYC).", "r²SCAN single point, 68 runs (spin-polarised): from 60 s (66 atoms, 12 k-points) to 10 min (110 atoms, 12 k-points) on 16 vCPUs, summing to 4.4 h.", "phono3py, harmonic phonons, after a fit of force constants to given forces (11 atoms, 810 q-points): 54 s on 16 vCPUs (AMD EPYC).", "phono3py, phonon Boltzmann transport by relaxation times with three-phonon scattering, after a fit of force constants to given forces (11 atoms, 810 q-points): 3.1 min on 16 vCPUs (AMD EPYC).", "Together these used 71 vCPU-hours."]}}